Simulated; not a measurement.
{"formula": "CeN", "space_group": "Fm-3m", "property": "the band gap in LAK, TASK, mTASK or HLE17, semilocal stand-ins for a hybrid", "method": {"name": "a meta-GGA made for gaps, starting from the crystal as relaxed in r²SCAN", "program": "VASP 6.6.1", "settings": {"functional": "mTASK"}, "in_general": "Each meta-GGA is self-consistent on the ground state's structure and magnetic order, without spin–orbit coupling. In our tests against measured gaps, mean errors for s–p semiconductors and wide-gap insulators were: TASK +0.1 and −0.5 eV, mTASK +0.4 and +0.5, LAK −0.2 and −2.4, HLE17 −0.3 and −1.7, and r²SCAN −0.6 and −2.5. All were low for oxides with empty d shells, and TASK averaged −0.7 in oxides and fluorides. VASP gives the levels, and our own scripts find the band edges. Any check in GPAW calls Libxc through a wrapper of our own for LAK and HLE17, and makes some of its PAW files afresh."}, "values": {"band_gap_in_mTASK_in_eV": null, "excess_of_the_least_direct_gap_over_the_band_gap_in_mTASK_in_eV": null}, "structure": {"cell": {"a": 5.08}, "sites": [["Ce", "4a", 0, 0, 0], ["N", "4b", 0.5, 0.5, 0.5]], "relaxed_in": "r²SCAN", "starting_structure": "a measured one from the Crystallography Open Database"}, "notes_on_the_results": {"notes": ["Band gap in mTASK, by VASP, on the structure and in the magnetic order that r²SCAN gave: not settled, since the run in r²SCAN from which it starts did not keep the ground state's moments."]}, "run_times": {"this_calculation": ["VASP, r²SCAN starting ground state, with its SCF unconverged (2 atoms, 9×9×9 k-mesh, spin-polarised): 94 s on 16 vCPUs (AMD EPYC)."]}}